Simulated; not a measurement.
{"fragment": "Ru(CO)3", "formula": "RuC3O3", "face": "RuAl(110)", "about": "Part of a network of reactions for the thermal atomic layer deposition of RuAl on itself. The slab was cut from the crystal at rev-vdW-DF2's lattice (a = 2.993 Å), and is 6.3 Å thick, with its lowest 50% of atoms held and Al and Ru outermost. In rev-vdW-DF2 its surface energy is 42% above that of the lowest face that was tried, (100), at chemical potentials midway between those of the film's equilibria with its two neighbouring solids. In rev-vdW-DF2's tests of this slab with Cl, CO and an adatom, a finer k-mesh than the energies' moved an energy of adsorption by up to 0.007 eV (0.4%), a wider cell (where the site was the same) by 0.01 eV (0.6%), and more held layers by 0.05 eV (2.7%), where the percentages are of those energies' mean size. The clean slab has no moment in rev-vdW-DF2, but r²SCAN+rVV10 has a magnetic state that is 1 meV an atom lower, which isn't used.", "method": "Plane-wave PAW DFT. rev-vdW-DF2 made the structures and vibrations, from starts that learned potentials proposed, and r²SCAN+rVV10, optB88-vdW and RPBE are single points on those structures. optB88-vdW is close kin to rev-vdW-DF2, so their agreement shows little, and RPBE has no dispersion, so it binds large fragments too weakly. A star marks what is adsorbed. Each fragment is alone in its cell on a clean face, where a film that grows is crowded and rough. Energies are electronic, with no zero-point energy unless they say so. The slab is Al32Ru32, with its lowest 32 atoms held, in a cell of 1.01 nm² by 22.5 Å, with a dipole correction. Its k-mesh is 2×2 shifted for structures and 3×3 for energies, which are extrapolated from a Gaussian smearing of 0.2 eV. Each energy had a search for lower electronic states. rev-vdW-DF2's also tested for a magnet, and the other methods have spin only where it found one. Free molecules and solids were relaxed in rev-vdW-DF2 too, in cells and meshes of their own, and each method has one cutoff for them and the slab. Atoms count as bonded within 1.22 times the sum of their covalent radii plus 0.1 Å, and hollows of different stacking aren't told apart. Wavenumbers are with the slab held still, so by the reduced mass the stretch of a bond to one of its atoms is too low, by up to about half where that atom is much the lighter.", "search": "The learned potential PET-MAD relaxed 112 starts, which were made by docking it at random sites. It then tried 96 changes to the lowest. Another learned potential relaxed 144 more starts. DFT relaxed 6 of the proposed structures. Its state came from none of those searches' starts, but from a second search or a saddle's descent.", "known_errors": ["Against 9 binding energies of H, O and small molecules on Ru, Rh and Ir, derived from measurements, the mean absolute error was 0.33 eV (29% of the mean size) in rev-vdW-DF2, 0.49 (43%) in r²SCAN+rVV10, 0.33 (29%) in optB88-vdW and 0.29 (25%) in RPBE. In rev-vdW-DF2, all of them were too strong. RPBE's error is mostly that of NH₃ and two alkanes, which it binds too weakly or not at all. In rev-vdW-DF2, 7 differences between them of over 0.2 eV (0.61 on average) were 25% off, and 100% had the right sign. So rev-vdW-DF2 missed our pass mark (0.2 eV and 25%, with differences under 50% off and 85% right in sign). Trends between faces are barely tested. No measured case had a halogen, a precursor or a large ligand, or was on Mo or a compound.", "In all 26 whole reactions that were checked against tabulated enthalpies (of metal halides, carbonyls and RuO₄), all four methods put the way from the gaseous precursor to the film too far uphill, by a mean 1.6 to 1.9 eV a molecule (47% to 57% of the mean size). Their spread doesn't show this error, and how it's shared among the steps is unknown.", "A random 75 early fragments were searched again, about three times as hard and from another seed. In rev-vdW-DF2 that found a state over 0.1 eV lower (3% of a mean formation energy) in 6 of them, by at most 0.8 eV. The larger ones among them had had about 50 to 65 starts on PET-MAD, where later ones have 112."], "first_starts_that_became_something_else_on_PET-MAD": {"Ru(CO)2* + CO*": 25}, "formation_energy_eV": {"reaction": "Ru(solid) + 3 CH4(g) + 3 H2O(g) → Ru(CO)3* + 9 H2(g)", "rev-vdW-DF2": 3.35, "r²SCAN+rVV10": 3.64, "optB88-vdW": 3.27, "RPBE": 4.8, "range": "1.53 eV, 41% of their mean size (0.37 eV without RPBE)", "signs": "agree"}, "in_rev-vdW-DF2": {"bonded": "Ru to 2 Al and 2 Ru; C to 1 Al and 2 Ru (×3); O to 1 Ru", "bonds_to_the_slab_Å": {"Ru1–Al(s)": [2.46, 2.54], "Ru1–Ru(s)": [2.72, 2.85], "C2–Ru(s)": [2.08, 2.33], "C2–Al(s)": [2.29], "O3–Ru(s)": [2.27], "C4–Ru(s)": [1.99, 2.04], "C4–Al(s)": [2.42], "C6–Ru(s)": [2.06, 2.17], "C6–Al(s)": [2.36]}, "own_bonds_Å": {"Ru1–C2": 1.98, "C2–O3": 1.24, "Ru1–C4": 2.43, "Ru1–O5": 2.16, "C4–O5": 1.25, "Ru1–C6": 2.13, "C6–O7": 1.22}, "bader_charge_e": -2.13, "bader_charges_e": {"Ru1": -0.01, "C2": 0.31, "O3": -1.06, "C4": 0.34, "O5": -1.07, "C6": 0.4, "O7": -1.04}, "work_function_eV": {"clean": 4.91, "with_it": 5.55}, "d_band_centre_of_the_bonded_atoms_when_clean_eV": -0.83, "largest_move_of_a_slab_atom_Å": 0.17, "wavenumbers_cm-1": "112 118 131 141 164 185 206 248 281 295 312 350 369 386 406 422 427 529 1439 1481 1543", "poses_and_their_eV_above_it_on_the_structures_mesh": [["Ru to 2 Al and 2 Ru; C to 1 Al and 2 Ru (×3); O to 1 Ru", 0.0], ["Ru to 2 Al and 2 Ru; C to 1 Al and 2 Ru (×3); O to 1 Ru (×2)", 0.09], ["Ru to 2 Al and 2 Ru; C to 1 Al and 2 Ru (×3); O to 1 Ru", 0.12], ["Ru to 2 Al and 2 Ru; C to 1 Al and 2 Ru (×2); O to 1 Ru (×2); C to 1 Ru", 0.21], ["Ru to 2 Al and 2 Ru; C to 1 Al and 2 Ru (×2); O to 1 Ru", 0.28], ["Ru to 2 Al and 2 Ru; C to 1 Ru; C to 1 Al and 2 Ru; O to 1 Ru", 0.37]], "structure_Å": "Ru1 0.00 0.00 1.84; C2 1.93 0.37 1.58; O3 2.83 0.92 2.22; C4 -2.39 -0.03 1.41; O5 -2.02 -0.12 2.60; C6 0.46 -2.06 1.53; O7 0.55 -2.25 2.74; Al(s) 0.77 1.48 -0.07; Al(s) -0.90 -1.12 -0.15; Ru(s) 1.79 -1.10 0.12; Ru(s) -1.77 1.38 0.09; Ru(s) 3.40 1.36 0.07; Ru(s) -3.48 -1.02 0.08; Ru(s) 0.05 -3.48 0.09"}, "run_times": ["a search for a fragment's poses with the learned potential PET-MAD (71 atoms): 616 s on 16 vCPUs (Intel Xeon).", "relaxations with a learned potential, and not DFT (71 atoms): 13 s on one shared H100.", "rev-vdW-DF2 relaxation of a slab, 7 runs (64 to 71 atoms): 22 to 196 s each on 16 vCPUs (AMD EPYC, Intel Xeon).", "rev-vdW-DF2 single point on a slab, with a search for lower electronic states, 4 runs (64 to 71 atoms): 40 to 635 s each on 16 vCPUs (AMD EPYC, Intel Xeon).", "r²SCAN+rVV10 single point on a slab, with a search for lower electronic states, 2 runs (64 to 71 atoms): 60 to 171 s each on 16 vCPUs (AMD EPYC, Intel Xeon).", "optB88-vdW single point on a slab, with a search for lower electronic states, 2 runs (64 to 71 atoms): 35 to 61 s each on 16 vCPUs (AMD EPYC, Intel Xeon).", "RPBE single point on a slab, with a search for lower electronic states, 2 runs (64 to 71 atoms): 22 to 75 s each on 16 vCPUs (Intel Xeon).", "rev-vdW-DF2 force constants of an adsorbate by finite differences in the DFT code, 2 runs (71 atoms): 204 to 272 s each on 16 vCPUs (AMD EPYC, Intel Xeon)."]}